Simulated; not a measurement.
{"formula": "Ca2ZnWN4", "space_group": "Pmn2_1", "property": "Bader charges", "method": {"name": "r²SCAN, with Bader's analysis of the density", "program": "our DFT code", "known_error": "In our tests on over 100 crystals, our DFT code's and VASP's mean charges of an element differed by 0.01 e in the median, and by about 0.3 e at most, in perchlorates, where our DFT code's match a calculation with all the electrons."}, "notes": ["Sites are numbered by element in the order of the structure's list, and are given only where an element's atoms differ by 0.05 e or more.", "A Bader charge is not an oxidation state: in a salt it's usually smaller, and in an alloy it also counts how the atoms share the space.", "Our own script averages the atoms' charges, and gives any maximum of the density on a bond between two like atoms of a non-metal or metalloid to those atoms.", "The values leave out spin–orbit coupling.", "The remaining notes are on the crystal's structure and ground state.", "The gap in r²SCAN is typically 20 to 30% too narrow, by our tests."], "caution": "The crystal's structure or ground state is in some doubt; see the notes after the results.", "values": {"mean_charges_e": {"Ca": 1.49, "Zn": 1.11, "W": 2.4, "N": -1.63}, "charges_of_unlike_sites_e": {"N1": -1.6, "N2": -1.58, "N3": -1.66}, "mean_basin_volumes_Å3": {"Ca": 13.2, "Zn": 12.3, "W": 12.6, "N": 17.4}}, "structure": {"cell": {"a": 6.98, "b": 6.327, "c": 5.475}, "sites": [["Ca", "4b", 0.2477, 0.1827, 0], ["Zn", "2a", 0, 0.3376, 0.4849], ["W", "2a", 0, 0.6608, 0.9805], ["N", "2a", 0, 0.3963, 0.1231], ["N", "2a", 0, 0.6231, 0.6468], ["N", "4b", 0.2292, 0.8104, 0.0544]], "relaxed_in": "r²SCAN", "starting_structure": "a calculated one from the Alexandria database"}, "ground_state": {"method": "r²SCAN", "program": "our DFT code", "energy_above_hull_meV_per_atom": 58, "magnetic_order": "none"}, "notes_on_the_results": {"notes": ["The remaining notes are on the crystal's structure and ground state.", "The crystal lies 58 meV per atom above another structure of this formula, one from our own calculations in space group P2_1/m."]}, "run_times": {"this_property": ["Our DFT code, r²SCAN single point with Bader charges (16 atoms, 160 k-points): 30 s on 4 vCPUs (AMD EPYC)."]}}